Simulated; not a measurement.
{"formula": "KBiS2", "space_group": "R-3m", "property": "orbital make-up of the electronic states", "method": {"name": "r²SCAN+rVV10, with Löwdin's projections of the states", "program": "our DFT code", "known_error": "In our tests on 61 crystals, our DFT code and VASP agreed within 0.05 eV on a centre and 1 point on a share nine times in ten, but another choice of orbitals often changes a share by 10 to 60% of itself, and typically moves a centre by 0.1 eV, or by 0.3 for an early metal's d and 0.7 for a metal's p."}, "notes": ["Our DFT code projects the states on free atoms' orbitals, made orthogonal by Löwdin's method, and our own script averages over energy, so counts and shares are approximate.", "A shell's centre is the mean energy of the middle 80% of its filled states, over all its element's atoms, and its marks are the means around their 10% and 90% points. Its count includes its share of the bonds, so a formally empty shell has one too.", "Energies are from the valence-band top, and states are counted down to −17 eV. A shell may have gaps between its marks, so its centre is a mean and needn't be a level. Weight in a distant band can pull a mark far out, and the centre too.", "The shares of the highest filled and the lowest empty state are means over any states that are degenerate with them. Those within 0.3 eV can differ, since a flatter band nearby can outweigh that state.", "The rest of the states lies in shells that aren't named, such as most elements' outer s, or in no orbital, as between the atoms. Most metals' empty p shells aren't projected on, so their neighbours' counts and shares take in part of that weight.", "These states are calculated without spin–orbit coupling, which would split Bi 6p.", "The remaining notes are on the crystal's structure and ground state.", "Without spin–orbit coupling, the gap in r²SCAN+rVV10 of a compound of Pb, Bi or Po can be far wider than the real one, as it is in PbTe and Bi₂Te₃.", "With spin–orbit coupling a gap in r²SCAN+rVV10 is usually too narrow, so it needn't be nearer the real one than the gap without."], "caution": "The crystal's structure or ground state is in some doubt; see the notes after the results.", "values": {"filled_shells": {"K 3p": {"electrons_per_atom": 6.0, "centre_eV": -12.93, "lower_mark_eV": -13.2, "upper_mark_eV": -12.5}, "Bi 6s": {"electrons_per_atom": 2.0, "centre_eV": -9.41, "lower_mark_eV": -12.8, "upper_mark_eV": -2.2}, "Bi 6p": {"electrons_per_atom": 2.1, "centre_eV": null, "lower_mark_eV": null, "upper_mark_eV": -2.0}, "S 3p": {"electrons_per_atom": 4.9, "centre_eV": -1.62, "lower_mark_eV": -3.8, "upper_mark_eV": -0.3}}, "shares_within_0.3_eV_of_the_valence_band_top_percent": {"S 3p": 84, "Bi 6s": 13, "the rest": 3}, "shares_within_0.3_eV_of_the_conduction_band_bottom_percent": {"Bi 6p": 68, "S 3p": 8, "the rest": 24}, "shares_of_the_highest_filled_state_percent": {"S 3p": 85, "Bi 6s": 12, "the rest": 2}, "shares_of_the_lowest_empty_state_percent": {"Bi 6p": 69, "S 3p": 1, "the rest": 30}}, "structure": {"cell": {"a": 4.105, "c": 22.032}, "sites": [["K", "3a", 0, 0, 0], ["Bi", "3b", 0, 0, 0.5], ["S", "6c", 0, 0, 0.2382]], "relaxed_in": "r²SCAN+rVV10", "starting_structure": "a measured one from the Crystallography Open Database"}, "ground_state": {"method": "r²SCAN+rVV10", "program": "our DFT code", "energy_above_hull_meV_per_atom": 0, "magnetic_order": "none"}, "notes_on_the_results": {"notes": ["Part of Bi 6p lies far down, among the s bands, which pull its lower mark down to −11.5 eV, and can pull its centre too, which comes out at −3.79 eV, so neither is given as a value.", "The highest energy at which K 3p holds most of the states is −12.53 eV, with no empty range between that and the next filled states.", "The remaining notes are on the crystal's structure and ground state.", "Learned potentials relaxed some other structures of this formula and put them higher, and DFT didn't calculate them, so one may still be lower."]}, "run_times": {"this_property": ["Our DFT code, r²SCAN+rVV10 single point with density of states (4 atoms, 7×7×7 k-mesh, 16×16×16 k-mesh for the density of states): 9 s on 16 vCPUs (AMD EPYC)."]}}